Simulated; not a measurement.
{"formula": "Sb", "space_group": "R-3m", "property": "dilute substitutional solute", "of": {"solute": "Co"}, "method": {"name": "r²SCAN+rVV10 supercell, relaxed in a fixed cell and corrected for its strain", "program": "dft", "known_error": "In pure non-magnetic metals, plain r²SCAN missed 22 measured heats of solution by 0.13 eV on average and up to 0.5, 32 changes of volume by 0.6 Å³ and up to 3.8, with transition metals' the worst, and 18 bindings with a vacancy by 0.07 eV and up to 0.2, and all three heats at saturation were 0.3 to 0.7 eV too high."}, "notes": ["One atom of Co took the place of one of Sb in a supercell of 50 atoms that repeats every 11.3 Å, and the atoms were relaxed in the fixed cell.", "No site between the atoms was calculated. Each relaxation kept its starting symmetry, so a lower form with less would have been missed. Zero-point motion and the entropy of vibrations are left out.", "The values leave out spin–orbit coupling."], "structure": {"cell": {"a": 4.327, "c": 11.343}, "sites": [["Sb", "6c", 0, 0, 0.2332]], "relaxed_in": "r²SCAN+rVV10", "starting_structure": "a measured one from the Crystallography Open Database"}, "values": {"replaces": "Sb", "heat_of_solution_from_its_element_eV": 1.54, "heat_of_solution_at_saturation_eV": 2.15, "change_of_volume_Å3_per_solute_atom": -24.6, "solute_moment_μB": 1.6}, "ground_state": {"method": "r²SCAN+rVV10", "program": "dft", "energy_above_hull_meV_per_atom": 0, "magnetic_order": "none"}, "notes_on_the_results": {"notes": ["Its heat of solution is 1.54 eV, counted from ferromagnetic fcc Co (space group Fm-3m, lower in r²SCAN+rVV10 than its usual form). At saturation the heat is 2.15 eV, with a chemical potential, counted from the element at 0 K, of −0.61 eV for Co, in equilibrium with solid CoSb₃ from the Materials Project. The higher that is, the less dissolves. r²SCAN puts the magnetic metal Co too low in energy beside many of its compounds, so a heat that is counted from it may be some tenths of an eV too high, above all where the solute loses its moment.", "Relaxing moves the nearest atoms: 6 Sb by 0.18 to 0.39 Å inwards. By the cell's stress and the host's bulk modulus, each atom of Co would shrink the crystal by 24.6 Å³, or 80% of a mean atom's volume. For the fixed cell's strain, 0.05 eV has been taken off its energy there. For so large a misfit, larger cells changed the heats by up to 0.2 eV in our tests. The Co has a moment of 1.61 μB. A real solute's may fluctuate or be screened, which this calculation can't show, and its size and heat depend on it."]}, "run_times": {"this_property": ["Choice of a supercell: 4 s on 16 vCPUs (Intel Xeon).", "r²SCAN+rVV10 single point, 3 runs (2 atoms, 3,125 k-points): 6 to 8 s each on 4 vCPUs (Intel Xeon), summing to 21 s.", "r²SCAN+rVV10 single point, 2 runs (50 atoms, spin-polarised): 66 s (3×3×3 k-mesh) and 2.7 min (5×5×5 k-mesh) on 16 vCPUs (AMD EPYC).", "r²SCAN+rVV10 relaxation in a fixed cell, 3 runs (50 atoms, 3×3×3 k-mesh): from 61 s (4 steps) to 2.2 min (spin-polarised, 6 steps) on 16 vCPUs (AMD EPYC), summing to 5.1 min.", "Together these used 2.4 vCPU-hours.", "Its runs, timed or not, include those on the perfect crystal, but not any shared ones behind its elements' energies and its competing phases."]}}